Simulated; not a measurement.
{"formula": "Ba2MnTiO6", "space_group": "R-3m", "property": "phonon spectrum", "method": {"name": "harmonic phonons by finite displacements in r²SCAN+U", "program": "The DFT code for the forces and phonopy 4.13 for the interpolation, with our own scripts for the force constants and sums", "known_error": "In our tests of r²SCAN on magnetic insulators, mostly with a U, the highest optical frequency at Γ, without any longitudinal shift, was typically 1% from the measured one and at worst 35% (17 crystals), and the entropy, which lacks the spins' part, up to 22% too low (4)."}, "notes": ["The force constants are from frozen waves at 6 distinct wavevectors, on a superlattice that is at least 11 Å across.", "Its magnetic state has less symmetry than its space group, as has any distortion that comes with it, which can split modes, and where it makes two kinds of one named point, the softer is listed.", "The LO–TO splitting is from Born charges and ε∞ found by perturbation theory with PBEsol+U, on the crystal as relaxed in PBEsol+U, with a U of 3.9 eV on Mn, so the longitudinal modes and the highest frequency are less sure than the rest.", "The sums over the modes are given whether or not the crystal survives to each temperature, and leave out anharmonicity, thermal expansion and the spins' part.", "An instability between the calculated wavevectors could be missed, as could a weak one to a uniform strain.", "The Debye temperature is that of a Debye spectrum with the same mean frequency, and can lie far from the usual one, which rests on the sound waves.", "The dispersion's lines are in the reciprocal axes of the conventional cell, and run from Γ up to the wave that doubles the primitive cell. A point with * is interpolated, which is least sure for the lowest branches, and can make a real mode imaginary. At ζ = 0 the longitudinal modes have their shift for that direction. The moments make some equivalent directions unlike. Each line is only one of those, and its indices don't say which.", "Wavevectors q are in the reciprocal axes of the conventional cell.", "The remaining notes are on the crystal's structure and ground state.", "In our tests on oxides, the gap in r²SCAN with a U missed measured ones by 0.5 eV on average, and was about as often too wide as too narrow.", "r²SCAN+U can choose the wrong magnetic order, or give one to a crystal that really has none."], "caution": "The crystal's structure or ground state is in some doubt; see the notes after the results.", "structure": {"cell": {"a": 5.694, "c": 27.866}, "sites": [["Ba", "6c", 0, 0, 0.1296], ["Ba", "6c", 0, 0, 0.2849], ["Mn", "3a", 0, 0, 0], ["Mn", "3b", 0, 0, 0.5], ["Ti", "6c", 0, 0, 0.4069], ["O", "18h", 0.1484, 0.8516, 0.4566], ["O", "18h", 0.1629, 0.8371, 0.039]], "relaxed_in": "r²SCAN+U (U = 1.7 eV on Mn and 1.4 eV on Ti)", "starting_structure": "a calculated one from the Materials Project"}, "values": {"has_imaginary_modes": false, "highest_frequency_cm-1": 735, "optical_frequencies_at_gamma_cm-1": [91, 91, 97, 97, 97, 99, 103, 124, 124, 126, 155, 155, 159, 160, 160, 170, 170, 223, 241, 242, 243, 253, 253, 267, 287, 302, 309, 316, 317, 322, 323, 356, 356, 398, 398, 405, 405, 415, 432, 432, 435, 435, 442, 473, 491, 491, 497, 499, 520, 520, 547, 547, 601, 634, 656, 698, 735], "frequencies_at_zone_boundary_cm-1": {"q = (0, 0, 3/2)": [52, 52, 61, 62, 79, 94, 100, 106, 108, 108, 122, 122, 155, 155, 161, 161, 166, 167, 174, 177, 189, 194, 257, 259, 260, 260, 260, 271, 271, 301, 328, 329, 370, 384, 384, 386, 386, 392, 409, 409, 430, 430, 434, 434, 435, 471, 491, 492, 497, 498, 520, 521, 546, 546, 603, 605, 652, 668, 717, 734], "q = (1/2, 0, 1/2)": [78, 81, 86, 95, 95, 97, 101, 104, 105, 112, 122, 126, 156, 166, 175, 177, 191, 198, 207, 228, 246, 250, 251, 256, 269, 273, 284, 287, 289, 290, 315, 330, 354, 355, 358, 370, 392, 396, 396, 409, 426, 436, 440, 441, 456, 462, 471, 475, 482, 505, 508, 519, 546, 565, 586, 621, 641, 671, 698, 723], "q = (0, 1/2, 1)": [80, 81, 90, 93, 95, 98, 98, 103, 104, 111, 120, 147, 148, 164, 173, 175, 179, 201, 211, 229, 230, 239, 243, 246, 257, 260, 284, 290, 305, 324, 327, 330, 338, 354, 357, 358, 378, 379, 407, 412, 425, 432, 433, 445, 460, 467, 472, 483, 487, 503, 505, 519, 547, 563, 588, 627, 636, 680, 690, 720]}, "dispersion_cm-1": {"(ζ, 0, 0)": {"ζ = 0": [0, 0, 0, 91, 91, 97, 97, 98, 99, 103, 124, 124, 126, 155, 159, 160, 160, 170, 170, 189, 223, 241, 242, 253, 253, 267, 287, 288, 302, 309, 316, 321, 322, 323, 356, 398, 398, 403, 405, 415, 418, 432, 432, 435, 440, 441, 473, 491, 497, 499, 520, 520, 524, 547, 601, 634, 656, 663, 698, 735], "ζ = 3/4*": [65, 68, 80, 88, 89, 98, 105, 107, 113, 115, 116, 119, 151, 159, 167, 174, 178, 181, 190, 194, 212, 222, 251, 257, 262, 269, 278, 280, 310, 317, 320, 321, 334, 355, 377, 383, 390, 394, 401, 408, 427, 428, 438, 442, 453, 467, 475, 479, 486, 502, 519, 520, 539, 546, 604, 620, 649, 669, 695, 730], "ζ = 3/2": [80, 81, 90, 93, 95, 98, 98, 103, 104, 111, 120, 147, 148, 164, 173, 175, 179, 201, 211, 229, 230, 239, 243, 246, 257, 260, 284, 290, 305, 324, 327, 330, 338, 354, 357, 358, 378, 379, 407, 412, 425, 432, 433, 445, 460, 467, 472, 483, 487, 503, 505, 519, 547, 563, 588, 627, 636, 680, 690, 720]}, "(ζ, ζ, 0)": {"ζ = 0": [0, 0, 0, 91, 91, 97, 97, 98, 99, 103, 124, 124, 126, 155, 159, 160, 160, 170, 170, 189, 223, 242, 242, 253, 253, 267, 287, 287, 302, 309, 317, 320, 322, 323, 356, 398, 398, 403, 405, 415, 418, 432, 432, 435, 440, 442, 473, 491, 497, 499, 520, 520, 525, 547, 601, 634, 656, 662, 698, 735], "ζ = 1/3*": [81, 81, 88, 90, 91, 94, 97, 108, 112, 113, 119, 137, 154, 172, 184, 192, 204, 216, 218, 221, 223, 235, 242, 253, 261, 277, 284, 294, 304, 314, 321, 327, 335, 352, 367, 372, 372, 381, 406, 410, 424, 427, 446, 447, 456, 464, 470, 478, 491, 496, 498, 526, 527, 586, 603, 604, 638, 683, 692, 713], "ζ = 1/2": [80, 81, 90, 93, 95, 98, 98, 103, 104, 111, 120, 147, 148, 164, 173, 175, 179, 201, 211, 229, 230, 239, 243, 246, 257, 260, 284, 290, 305, 324, 327, 330, 338, 354, 357, 358, 378, 379, 407, 412, 425, 432, 433, 445, 460, 467, 472, 483, 487, 503, 505, 519, 547, 563, 588, 627, 636, 680, 690, 720]}, "(0, 0, ζ)": {"ζ = 0": [0, 0, 0, 91, 91, 97, 97, 97, 101, 103, 124, 124, 131, 155, 155, 159, 160, 160, 170, 170, 223, 241, 242, 243, 253, 253, 286, 302, 309, 316, 317, 322, 323, 356, 356, 398, 398, 405, 405, 415, 432, 432, 435, 435, 436, 463, 491, 491, 497, 499, 520, 520, 547, 547, 594, 601, 656, 657, 705, 735], "ζ = 3/4*": [28, 28, 59, 79, 79, 93, 98, 104, 104, 109, 123, 123, 142, 154, 154, 162, 162, 166, 168, 168, 209, 239, 242, 244, 251, 259, 259, 298, 299, 301, 322, 323, 346, 372, 372, 392, 392, 406, 408, 408, 431, 431, 435, 435, 436, 467, 491, 491, 497, 498, 520, 521, 546, 547, 599, 603, 654, 663, 711, 735], "ζ = 3/2": [52, 52, 61, 62, 79, 94, 100, 106, 108, 108, 122, 122, 155, 155, 161, 161, 166, 167, 174, 177, 189, 194, 257, 259, 260, 260, 260, 271, 271, 301, 328, 329, 370, 384, 384, 386, 386, 392, 409, 409, 430, 430, 434, 434, 435, 471, 491, 492, 497, 498, 520, 521, 546, 546, 603, 605, 652, 668, 717, 734]}}, "density_of_states": {"bin_width_cm-1": 40, "percent_of_modes": [0, 3, 15, 4, 9, 5, 8, 7, 6, 6, 8, 8, 6, 4, 2, 3, 3, 2, 1]}, "mean_frequency_cm-1": 327, "mean_frequency_by_element_cm-1": {"Ba": 109, "Mn": 326, "Ti": 310, "O": 403}, "debye_temperature_of_the_mean_frequency_K": 628, "widest_gap_cm-1": 0, "zero_point_energy_meV_per_atom": 60.9, "vibrational_free_energy_meV_per_atom": {"50 K": 61, "100 K": 59, "200 K": 49, "298 K": 31, "600 K": -61, "1000 K": -239}, "vibrational_entropy_J_per_K_mol_atoms": {"50 K": 1.5, "100 K": 5.4, "200 K": 13.9, "298 K": 21.0, "600 K": 36.3, "1000 K": 48.6}, "isochoric_heat_capacity_J_per_K_mol_atoms": {"50 K": 3.4, "100 K": 8.5, "200 K": 16.0, "298 K": 19.8, "600 K": 23.4, "1000 K": 24.4}, "isochoric_specific_heat_at_298_K_J_per_g_K": 0.418, "mean_on_site_force_constant_N_per_m": {"Ba": 111, "Mn": 422, "Ti": 321, "O": 175}, "rms_displacement_along_one_axis_at_298_K_Å": {"Ba": 0.076, "Mn": 0.057, "Ti": 0.062, "O": 0.078}, "rms_displacement_along_one_axis_at_0_K_Å": {"Ba": 0.035, "Mn": 0.035, "Ti": 0.038, "O": 0.056}, "rms_displacement_by_axis_at_298_K_Å": {"Ba": {"c": 0.083, "perpendicular to c": 0.073}, "Mn": {"c": 0.055, "perpendicular to c": 0.059}, "Ti": {"c": 0.059, "perpendicular to c": 0.063}, "O": {"c": 0.077, "perpendicular to c": 0.078}}}, "ground_state": {"method": "r²SCAN+U", "program": "dft", "energy_above_hull_meV_per_atom": 26, "magnetic_order": "antiferromagnetic"}, "notes_on_the_results": {"notes": ["The optical frequencies at Γ are without the shift of the longitudinal modes, which takes none above the highest.", "The zone's boundary is listed only where a wave doubles the cell. The softest mode there has 58% of its kinetic energy on Ba, 20% on O, 12% on Ti and 10% on Mn, and moves the atoms mostly perpendicular to c.", "The spectrum has no gap wider than 6 cm⁻¹.", "The forces are those of its calculated antiferromagnetic order at 0 K.", "The remaining notes are on the crystal's structure and ground state.", "The crystal lies 26 meV per atom above another structure of this formula, one from our own calculations in space group R3m."]}, "run_times": {"this_property": ["r²SCAN+U single point, 160 runs (spin-polarised): from 27 s (40 atoms, 60 k-points) to 1.9 min (80 atoms, 30 k-points) on 16 vCPUs, summing to 3.6 h.", "PBEsol+U single point (40 atoms, 16 k-points, spin-polarised): 33 s on 4 vCPUs (AMD EPYC).", "PBEsol+U single point (40 atoms, 80 k-points, spin-polarised): 25 s on 16 vCPUs (AMD EPYC).", "PBEsol+U relaxation (40 atoms, 16 k-points, spin-polarised, 7 steps): 24 s on 16 vCPUs (AMD EPYC).", "PBEsol+U single point with band energies, 2 runs (40 atoms, 80 k-points, spin-polarised): 21 s (bands at 10 k-points) and 57 s (bands at 72 k-points) on 16 vCPUs (AMD EPYC).", "PBEsol+U DFPT permittivity and Born charges with their ground state (40 atoms, 32 k-points, further k-points of its own for the field's response, spin-polarised): 89 s on 16 vCPUs (AMD EPYC).", "phonopy, phonon spectrum and thermal properties from given force constants (20 atoms): 8 s on 4 vCPUs (AMD EPYC).", "phonopy, phonon density of states from given force constants (20 atoms): 4 s on 4 vCPUs (AMD EPYC).", "phonopy, phonon dispersion from given force constants (20 atoms): 2 s on 4 vCPUs (AMD EPYC).", "Together these used 59 vCPU-hours."]}}